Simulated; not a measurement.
{"formula": "LaGaO3", "space_group": "P4/mbm", "property": "electric field gradients and quadrupole couplings", "method": {"name": "r²SCAN", "program": "dft", "known_error": "In our tests on 74 crystals, 83 quadrupole couplings of various elements lay typically 10% from the measured ones, and within 25% four times in five, though small ones can be far off."}, "notes": ["The gradients are for atoms at rest. Vzz is the tensor's principal value of largest size. A coupling is the size of eQVzz/h, for the isotope's tabulated quadrupole moment Q (Stone, IAEA, INDC(NDS)-0833, 2021). A site's number counts its element's sites in the structure's order.", "The remaining notes are on the crystal's structure and ground state.", "The gap in r²SCAN is typically 20 to 30% too narrow, by our tests."], "values": {"sites": {"La": {"Vzz_1e21_V_per_m2": 18.2, "asymmetry": 0.16, "isotope": "139La", "quadrupole_coupling_size_MHz": 90.5, "highest_NQR_line_MHz": 19.3}, "Ga": {"Vzz_1e21_V_per_m2": 0.45, "asymmetry": 0.0, "Vzz_axis": "along c (towards a neighbouring O)", "isotope": "69Ga", "quadrupole_coupling_size_MHz": 1.86, "highest_NQR_line_MHz": 0.931}, "O1": {"Vzz_1e21_V_per_m2": 4.66, "asymmetry": 0.0, "isotope": "17O", "quadrupole_coupling_size_MHz": 2.89, "highest_NQR_line_MHz": 0.866}, "O2": {"Vzz_1e21_V_per_m2": 5.25, "asymmetry": 0.05, "isotope": "17O", "quadrupole_coupling_size_MHz": 3.25, "highest_NQR_line_MHz": 0.975}}}, "measured": ["Measured on LaGaO3 (Pnma): quadrupole coupling 2 MHz (for Ga, for ⁶⁹Ga, by solid-state NMR, on a powder)."], "structure": {"cell": {"a": 5.464, "c": 3.935}, "sites": [["La", "2c", 0, 0.5, 0.5], ["Ga", "2a", 0, 0, 0], ["O", "2b", 0, 0, 0.5], ["O", "4g", 0.2061, 0.7061, 0]], "relaxed_in": "r²SCAN", "starting_structure": "a calculated one from the Alexandria database"}, "ground_state": {"method": "r²SCAN", "program": "dft", "energy_above_hull_meV_per_atom": 23, "magnetic_order": "none"}, "notes_on_the_results": {"notes": ["By Löwdin's projections, Ga's p orbital along the axis of Vzz holds 0.47 electrons, and the two across it 0.47 each on average. These counts move charge from anions to cations, so they compare only between sites with like neighbours, and to about 0.03 electron. In our tests an imbalance of under 0.2 electron followed the gradient poorly.", "The remaining notes are on the crystal's structure and ground state.", "The crystal's relaxation began in space group Pmc2_1 with 10 atoms in the primitive cell, and ended within 0.03 Å of the higher symmetry of space group P4/mbm.", "The crystal lies 23 meV per atom above another structure of this formula, a measured one (COD 1526869) in space group Pnma."]}, "run_times": {"this_property": ["r²SCAN single point with electric field gradients (10 atoms, 300 k-points): 16 s on 4 vCPUs (AMD EPYC).", "r²SCAN single point (10 atoms, 300 k-points): 21 s on 4 vCPUs (AMD EPYC).", "Together these used 2.5 vCPU-minutes."]}}